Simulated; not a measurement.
{"property": "XPS core-level shifts at a defect", "host": "In₀.₅Ga₀.₅As, with In and Ga in alternate (001) planes (the real alloy is mostly random)", "formula": "InGaAs2", "space_group": "P-4m2", "defect": "Sn on a site of In next to a vacancy of In", "symbol": "Sn_In–v_In(-2)", "charge": -2, "series": ["Core-level shifts of Sn in In₀.₅Ga₀.₅As, with In and Ga in alternate (001) planes (the real alloy is mostly random)", "Core-level shifts of the host's atoms around a guest on a site of In next to a vacancy of In in In₀.₅Ga₀.₅As, with In and Ga in alternate (001) planes (the real alloy is mostly random)"], "method": "Every value is calculated by DFT, and not measured, in the plane-wave PAW program VASP 6.6.1. The cell has 216 sites, on a lattice from r²SCAN in our DFT code, with one mean-value k-point, a cutoff of 410 eV, a finer grid for the density than usual and the PAW files As_GW, Ga_GW, In and Sn_d. The start is the lowest state of this charge in an earlier search of many sites, shapes and spins, in r²SCAN and HSE06. Its relaxation is in the meta-GGA r²SCAN, as a closed shell. That state's bonds, charges and core levels are used to choose at most three atoms, within 5.5 Å of the defect. On that structure, r²SCAN, the screened hybrid HSE06 and the GGA PBEsol give each one's binding energy as the difference of two total energies (ΔSCF), without and with a whole core hole. Its electron leaves the cell, the valence electrons relax, and the atoms and the other core electrons are held. The hole has no spin, and there is no spin–orbit coupling. Such an energy holds a constant of the PAW file, so only its shift is given, from a reference in the same supercell. Our own code aligns each cell with the perfect one by its far atoms' core levels, and takes out the potential of a charged defect's images, as Kumagai and Oba's point charges (Phys. Rev. B 89, 195205) in the crystal's calculated static permittivity. Bader charges are from critic2, with the smooth valence density summed in the whole density's basins, so they can differ from all-electron ones. The warm-ups start from neutral atoms' density, which in a charged cell draws a harmless warning from VASP's mixer (BRMIX).", "definitions": "A positive shift is to a higher binding energy. It's that between two peaks of one sample, with one Fermi level, in the limit of few defects. A defect that moves the Fermi level also moves all the peaks together, which isn't counted. A charged defect's own potential is counted, with no screening by free carriers or by a nearby defect of the other sign. The initial-state part is from the Kohn–Sham core level in the ground state, and the screening part is the rest, which is negative where the electrons screen the hole better than at the reference. The final state is the one that an SCF with a closed shell reached, and there are no satellites, widths or intensities. Few atoms lie beside a dilute defect, so a shift doesn't show that its peak could be seen. A small v is a vacancy.", "lab_check": "This method missed its lab check, whose mark was a mean miss of 25%. On 36 shifts of a host's atom with one or two known bonds changed, r²SCAN's mean miss was 0.63 eV, or 56% of the measured shifts' mean size (59% in HSE06 and 52% in PBEsol). Of the 34 that were measured at 0.3 eV or more, it gave 33 the right sign and 1 almost no shift, but it gave the smaller shift of Si–H in silicon the wrong sign. All are lines of O, C, Si, Ge or As, so no metal's line was checked, and none was measured at a lone defect in a bulk crystal. They are of the same bond at a surface, at an interface or in a film, where its strain, screening and charge differ. Our shift was too large in 13 of the 14 where our defect was charged (mostly O–H), and too small in 15 of the 22 where it was neutral. On 6 shifts between two forms of a guest, mostly in heavily doped or implanted samples, r²SCAN's mean miss was 2.55 eV (89%), with every sign right. Most of that miss is from two shifts in SiO₂ between forms of opposite charge, which it made about 2.5 times too large.", "known_error": "In our tests in r²SCAN, a cell about twice as large moved 35 shifts at 16 charged defects by a mean 0.02 eV (1.5% of their mean size) and at most 0.08, and 12 shifts at 6 neutral ones by a mean 0.04 eV (6%) and at most 0.15, at a deep defect in silicon. A cutoff of 600 eV with harder PAW files for the light elements moved 20 shifts by a mean 0.01 eV (0.7%). Like atoms' core levels in the perfect cells differ by up to 0.04 eV, and mostly by under 0.01, so a shift of under 0.1 eV means little. Searching 61 defects again, with three times the random moves, found a lower state at 7 of their 183 stable charges (4%).", "notes": ["With one k-point, atoms that should be alike beside a deep defect in silicon can differ in their places and shifts, and the most shifted of them is the one given. This host's narrow gap probably gives it the same error.", "This PAW file for As freezes the shallow 3d shell that holds the hole, which can put its shifts off, above all beside O or F. "], "lines": [{"line": "Sn 3d", "atom": "Sn1", "which": "the defect's own Sn", "neighbours_in_r²SCAN": "4 As at 2.61 to 2.65 Å", "Bader_charge_in_r²SCAN_e": 0.77, "against": "the line of Sn_In(+1) in the same crystal", "shift_eV": {"r²SCAN": -0.77, "HSE06": -0.78, "PBEsol": -0.72}, "agreement_between_methods": "The three methods agree on the sign. They span 0.06 eV, or 8% of their mean size.", "parts_in_r²SCAN_eV": {"initial_state": -0.76, "screening": -0.01}, "alignment_and_images_included_in_r²SCAN_eV": -0.51, "reference_sites_in_r²SCAN": [{"neighbours": "4 As at 2.62 Å", "Bader_charge_e": 0.81}]}, {"line": "As 3d", "atom": "As4", "which": "the As whose bonds the defect changes most, or one of several such, which is on or near a site of its own, 2.2 Å from the nearest part of the defect", "neighbours_in_r²SCAN": "2 Ga at 2.49 to 2.50 Å and 1 Sn at 2.61 Å", "Bader_charge_in_r²SCAN_e": -0.47, "against": "the line of As in the perfect crystal", "shift_eV": {"r²SCAN": -0.52, "HSE06": -0.54, "PBEsol": -0.48}, "agreement_between_methods": "The three methods agree on the sign. They span 0.06 eV, or 12% of their mean size.", "parts_in_r²SCAN_eV": {"initial_state": -0.48, "screening": -0.04}, "alignment_and_images_included_in_r²SCAN_eV": -0.33, "reference_sites_in_r²SCAN": [{"neighbours": "2 Ga at 2.48 Å and 2 In at 2.63 Å", "Bader_charge_e": -0.69}]}, {"line": "As 3d", "atom": "As5", "which": "of the As at and around the defect, the one with the largest initial-state shift, which is on or near a site of its own, 2.2 Å from the nearest part of the defect", "neighbours_in_r²SCAN": "2 Ga at 2.45 Å and 1 In at 2.61 Å", "Bader_charge_in_r²SCAN_e": -0.54, "against": "the line of As in the perfect crystal", "shift_eV": {"r²SCAN": -0.94, "HSE06": -0.97, "PBEsol": -0.85}, "agreement_between_methods": "The three methods agree on the sign. They span 0.12 eV, or 13% of their mean size.", "parts_in_r²SCAN_eV": {"initial_state": -0.91, "screening": -0.03}, "alignment_and_images_included_in_r²SCAN_eV": -0.32, "reference_sites_in_r²SCAN": [{"neighbours": "2 Ga at 2.48 Å and 2 In at 2.63 Å", "Bader_charge_e": -0.69}]}], "structure_in_r²SCAN": {"shape": "One Sn lies on a 4-fold site of In, with 4 As at 2.61 to 2.65 Å. A 4-fold site of In is empty, 4.03 Å from the Sn.", "largest_force_eV_per_Å": 0.02, "triplet_above_the_closed_shell_at_this_structure_and_k_point_eV": 1.11, "nearest_and_most_shifted_atoms": {"columns": "atom, x, y and z (Å from the defect's middle), Bader charge (e), and initial-state shift (eV; As 3d, Ga 2p, In 3d and Sn 3d) from its own site in the perfect crystal, or for one of the defect's own atoms from its reference. The initial-state shifts of Ga and In are rough here, with the d shell frozen, which has moved them by up to 0.6 eV, or more than their size", "rows": ["Sn1 -2.012 0.001 -0.034 +0.77 -0.76", "As2 2.031 1.714 1.430 -0.51 -0.87", "As3 2.034 -1.720 1.456 -0.52 -0.90", "As4 0.247 0.005 -1.344 -0.47 -0.48", "As5 3.739 0.007 -1.396 -0.54 -0.91", "As6 -2.101 2.049 1.628 -0.69 -0.10", "As7 -2.098 -2.047 1.629 -0.69 -0.09", "As8 -4.189 -0.003 -1.547 -0.69 +0.02", "Ga9 -0.059 -1.970 -2.839 +0.64 -0.45", "Ga10 -0.059 1.971 -2.843 +0.64 -0.45", "In11 5.979 0.001 -0.049 +0.68 -0.49", "In12 2.026 -3.974 0.135 +0.68 -0.51", "In13 2.027 3.977 0.127 +0.67 -0.52", "Ga14 0.112 2.040 2.910 +0.63 -0.47", "Ga15 0.111 -2.058 2.921 +0.63 -0.48", "Ga16 3.967 2.055 2.907 +0.64 -0.58", "Ga17 4.090 -1.944 -2.841 +0.64 -0.58", "Ga18 4.090 1.946 -2.847 +0.64 -0.59", "Ga19 3.968 -2.075 2.920 +0.64 -0.59"]}, "references": {"Sn_In(+1)": "One Sn lies on a 4-fold site of In, with 4 As at 2.62 Å."}, "primitive_cell_Å": ["4.1530 0.0000 0.0000", "0.0000 4.1530 0.0000", "0.0000 0.0000 5.9224"], "supercell_matrix": [[3, -3, 0], [3, 3, 0], [0, 0, 3]], "nearest_image_Å": 17.6}, "run_times": ["r²SCAN relaxation in VASP, with core levels and a triplet's single point, 2 runs (215 to 216 atoms): 1,628 to 2,076 s each on 16 vCPUs (AMD EPYC).", "r²SCAN relaxation of the perfect cell in VASP, with core levels (216 atoms): 1,506 s on 16 vCPUs (AMD EPYC).", "r²SCAN single point in VASP, and its Bader charges in critic2, 3 runs (215 to 216 atoms): 707 to 931 s each on 16 vCPUs (AMD EPYC, Intel Xeon).", "r²SCAN single points without a core hole and with each, in VASP, from a semilocal warm-up, 3 runs (215 to 216 atoms): 1,099 to 2,919 s each on 16 vCPUs (AMD EPYC).", "HSE06 single point without a core hole, in VASP, from a semilocal warm-up, 3 runs (215 to 216 atoms): 3,170 to 3,860 s each on 16 vCPUs (AMD EPYC).", "HSE06 single point with a core hole, in VASP, from a semilocal warm-up, 5 runs (215 to 216 atoms): 2,434 to 3,345 s each on 16 vCPUs (AMD EPYC, Intel Xeon).", "PBEsol single points without a core hole and with each, in VASP, from a semilocal warm-up, 3 runs (215 to 216 atoms): 590 to 1,661 s each on 16 vCPUs (AMD EPYC, Intel Xeon).", "PBEsol single point without a core hole, in VASP, from a semilocal warm-up (216 atoms): 262 s on 16 vCPUs (AMD EPYC)."]}